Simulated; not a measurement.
{"formula": "Y2AgZn3Ga4", "space_group": "P-4m2", "property": "plasma frequency and Fermi velocity", "method": {"name": "r²SCAN", "program": "The DFT code and BoltzTraP2 26.3.1", "known_error": "In our tests on 28 metals, its plasma frequencies missed the measured ones by 13% in the median and were mostly too high, most of all in the magnets Fe and FeSn, at 1.7 and 2.6 times the measured."}, "notes": ["BoltzTraP2 interpolated the bands from 702 irreducible k-points. The sums over the Fermi surface are at 300 K, without spin–orbit coupling. The plasma frequency is Drude's, unscreened. All electrons are taken to have one mean free path λ, which isn't calculated. Correlations that make electrons heavier are left out."], "structure": {"cell": {"a": 4.127, "c": 10.766}, "sites": [["Y", "2g", 0, 0.5, 0.2531], ["Ag", "1a", 0, 0, 0], ["Zn", "1b", 0.5, 0.5, 0], ["Zn", "2g", 0, 0.5, 0.6372], ["Ga", "1c", 0.5, 0.5, 0.5], ["Ga", "1d", 0, 0, 0.5], ["Ga", "2g", 0, 0.5, 0.8586]], "relaxed_in": "r²SCAN", "starting_structure": "a calculated one from the Alexandria database"}, "values": {"plasma_frequency_eV": 4.99, "rms_fermi_velocity_1e5_m_per_s": 7.52, "resistivity_times_mean_free_path_1e-16_ohm_m2": 15.7, "lowest_plasma_frequency_eV": 4.71, "highest_plasma_frequency_eV": 5.12, "resistivity_times_mean_free_path_along_best_axis_1e-16_ohm_m2": 14.8, "resistivity_times_mean_free_path_along_worst_axis_1e-16_ohm_m2": 18.2}, "ground_state": {"method": "r²SCAN", "program": "dft", "energy_above_hull_meV_per_atom": 42, "magnetic_order": "none"}, "notes_on_the_results": {"notes": ["The plasma frequency is 5.12 eV in the ab plane and 4.71 along c, with a root mean square of 4.99. On their own k-mesh, these sums have 0.31 states per eV and atom at the Fermi level.", "The resistivity times λ is 14.8 × 10⁻¹⁶ Ω m² in the ab plane and 18.2 along c, with a harmonic mean of 15.7."]}, "run_times": {"this_property": ["r²SCAN single point with band energies (10 atoms, 256 k-points, bands at 50 k-points): 20 s on 4 vCPUs (AMD EPYC).", "r²SCAN single point with band energies, 6 runs (10 atoms, 256 k-points): from 10 s (bands at 126 k-points) to 25 s (bands at 702 k-points) on 16 vCPUs (AMD EPYC), summing to 2.0 min.", "BoltzTraP2, band interpolation and Boltzmann transport, 4 runs (10 atoms, 5 bands): from 7 s (50 irreducible k-points) to 9 s (702 irreducible k-points) on 4 vCPUs (AMD EPYC), summing to 32 s.", "Together these used 35 vCPU-minutes."]}}